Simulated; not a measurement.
{"property": "adsorption energy", "adsorbate": "pyrrole", "adsorbate_name": "pyrrole", "adsorbate_formula": "C4H5N", "surface": "bare TiN(100)", "series": ["Adsorption of aromatic rings on bare TiN(100), changing the ring", "Adsorption of pyrrole on the bare (100) faces of cubic nitrides and carbides, changing the compound", "Adsorption of pyrrole on the metals, nitrides and oxides that meet in selective deposition, changing the surface"], "definition": "The energy of the slab with one adsorbate, less those of the relaxed clean slab and the free adsorbate, so that a negative one means binding. It has no zero-point, thermal or spin–orbit term.", "method": "Plane-wave PAW DFT, with a dipole correction and Gaussian smearing of 0.2 eV, extrapolated to none. r²SCAN+rVV10 relaxed the slabs at a cutoff of 570 eV with a shifted 2×2 mesh, and their energies are single points with a Γ-centred 3×3 mesh. rev-vdW-DF2 and vdW-DF2 each relaxed the lowest structure and its references again, with no search of its own (so a looser form may be lower in it) and with the slab scaled to its own lattice, at 510 eV (570 for vdW-DF2). The free adsorbate is in a box, at Γ with 0.01 eV of smearing, relaxed from a conformer that the learned potential OrbMol chose. The DFT code's cutoffs are the middle of a smooth edge, and its single points have its search for lower electronic states. The slab's runs have no spin.", "slab": "The slab was cut from the bulk crystal, with 4 atomic layers. The lowest 2 are held at the bulk's places. Its cell has 52 Ti and 52 N, and one adsorbate on one side, which is 0.86 per nm².", "search": "The learned potential PET-MAD with D3 and another learned potential proposed poses from 240 starts and 62 further moves. DFT took a few steps in 10 trials, and went on to relax 5. The search was for the whole molecule, and didn't look for its reactions, whose products may lie much lower. Starts were put in contact, so a barrier may lie between the gas and a structure here.", "known_errors": "Against 5 measured energies of small molecules on RuO₂, IrO₂ and TiN, r²SCAN+rVV10 failed our check. It missed them by 0.47 eV on average (41% of their mean), mostly binding too strongly. The other methods' errors in the energies were 31% in rev-vdW-DF2, 17% in vdW-DF2 and 36% in RPBE. Against the RPA on its own structures, on Cu, Ru, Mo and TiN, r²SCAN+rVV10 bound molecules more strongly by 0.42 eV on average (44%, in 38 cases), and atoms and radicals by 0.45 eV (12%, in 17). rev-vdW-DF2 did so by 21% and 13%. In 70 random cases, two searches that were at least as thorough as this one differed by over 0.05 eV in five (by up to 1.2 eV, or about 50%), and in a sixth only one of them found a minimum with the molecule whole. So a lower structure is missed in a few per cent or more. In 25 cases, 1.3 to 2 times the area moved the energy by 0.02 eV on average (1%), and 0.19 at most. On ten metallic faces two more held layers moved CO's and O's energies by 0.06 eV on average (2%), and by 0.13 at most. ", "adsorption_energy_eV": {"r²SCAN+rVV10": -0.79, "rev-vdW-DF2": -0.67, "vdW-DF2": -0.53}, "agreement": "The 3 functionals agree on the sign. They span 0.26 eV, or 33% of r²SCAN+rVV10's value.", "log10_of_the_desorption_rate_per_s": {"about": "Only an estimate, which takes the binding energy for the barrier. Its prefactor of 1e16 per second is assumed, and could be off by two or three powers of ten. Each 0.1 eV of error in the energy is about another, and r²SCAN+rVV10 mostly binds too strongly, so the true rate is probably higher, and may lie outside the range. A reaction may come first.", "150 °C": {"r²SCAN+rVV10": 7, "range_over_the_functionals": [7, 10]}, "300 °C": {"r²SCAN+rVV10": 9, "range_over_the_functionals": [9, 11]}}, "in_r²SCAN+rVV10": {"geometry": {"about": "A bond here is a distance within 0.4 Å of the sum of two covalent radii, or 0.3 Å with H, and a partial one within about 0.7 Å.", "binding": "Its C is near enough to the surface's Ti for a long or partial bond.", "bonds_to_the_surface": {"adsorbate C (which had bonds to 2 C and 1 H) to surface Ti (which had 5 N among its neighbours)": {"ang": [2.98], "bond_index_ICOBI": [0.06]}}, "height_of_its_lowest_C_over_the_outermost_N_and_Ti_ang": 2.84, "angles_free_and_adsorbed_deg": {"at its bonded C": [[107.4, 125.6, 126.9], [107.2, 125.7, 127.0]]}, "largest_move_in_the_slab_but_for_H_ang": {"N": 0.06}, "shortest_distance_to_its_periodic_images_ang": 6.45}, "parts_of_the_energy_eV": {"straining_the_slab": 0.05, "straining_the_adsorbate": 0.01, "between_its_periodic_images_without_the_slab": 0.0, "joining_the_two_in_those_shapes": -0.85}, "rVV10's_term_within_the_whole_eV": -0.4, "bader_charges_e": {"net_on_the_adsorbate's_atoms": 0.01, "at_its_closest_bonds_before_and_after": {"adsorbate C (which had bonds to 2 C and 1 H)": [-0.02, -0.06], "surface Ti (which had 5 N among its neighbours)": [1.84, 1.85]}}, "dipole_of_the_free_adsorbate_debye": 1.89, "work_function_clean_and_covered_eV": [2.78, 2.44], "d_band_centre_of_the_clean_site_from_the_fermi_level_eV": {"Ti": 0.83}, "other_relaxed_structures": [{"binding": "Its N is near enough to the surface's Ti for a long or partial bond.", "closest_bonds": ["adsorbate N (which had bonds to 2 C and 1 H) to surface Ti (which had 5 N among its neighbours), 2.77 Å"], "energy_from_the_same_zero_eV": -0.76}], "structure": {"about": "In Å, from the slab's nearest atom, with z along the outward normal.", "cell_ang": [[10.77, 0.0, 0.0], [0.0, 10.77, 0.0], [0.0, 0.0, 27.0]], "adsorbate": ["C -0.61 0.47 2.88", "C -1.80 1.26 2.88", "C -2.86 0.39 3.01", "N -2.36 -0.88 3.11", "C -1.00 -0.85 3.01", "H 0.41 0.82 2.85", "H -1.86 2.33 2.85", "H -3.93 0.58 3.06", "H -2.92 -1.72 3.11", "H -0.42 -1.76 3.05"], "nearest_atoms_of_the_slab": ["Ti 0.00 0.00 0.00", "Ti -2.47 1.64 0.00", "N 0.43 -2.08 0.12", "N -4.55 1.24 0.12", "N -2.06 -0.42 0.06", "N -0.39 2.08 0.10", "N 2.09 0.42 0.13", "N -2.88 3.73 0.13", "N -3.71 -2.90 0.14", "Ti -1.64 -2.49 -0.04", "Ti -4.13 -0.83 -0.04", "Ti 1.67 2.49 -0.04", "Ti -0.81 4.15 -0.04"]}}, "as_the_other_functionals_relaxed_it": {"rev-vdW-DF2": {"lattice_longer_by_percent": 0.1, "distance_from_its_C_to_Ti_ang": 2.99}, "vdW-DF2": {"lattice_longer_by_percent": 2.5, "binding": "No atom of it is within bonding distance of the surface, and it has no ordinary hydrogen bond.", "distance_from_its_C_to_Ti_ang": 3.17}}, "orbital_levels_from_the_vacuum_eV": {"about": "An empty level within 1.2 eV of the vacuum is left out.", "r²SCAN+rVV10": {"free_adsorbate": {"highest_filled": -5.29}}}, "runs_below": "They are those on the slab with its adsorbate, and any that ran out of memory. The references' had like inputs, and are left out with their warnings. The first steps were stopped after six on purpose, which the DFT code can call a failure.", "run_times": ["relaxations with a learned potential, and not DFT (114 atoms): 20 s on one shared H100.", "search for poses with the learned potential PET-MAD-S 1.6.0 and D3 (114 atoms): 1,054 s on 16 vCPUs (Intel Xeon).", "r²SCAN+rVV10 first steps from several poses in the DFT code, 3 runs (114 atoms): 465 to 1,331 s each on 8 vCPUs (AMD EPYC).", "r²SCAN+rVV10 relaxation, 5 runs (114 atoms): 114 to 2,163 s each on 8 vCPUs (AMD EPYC).", "r²SCAN+rVV10 single point, 2 runs (114 atoms): 336 to 479 s each on 16 vCPUs (AMD EPYC).", "run in the DFT code that needed more memory: 362 s on 8 vCPUs (AMD EPYC).", "rev-vdW-DF2 relaxation (114 atoms): 586 s on 8 vCPUs (AMD EPYC).", "rev-vdW-DF2 single point (114 atoms): 82 s on 16 vCPUs (AMD EPYC).", "vdW-DF2 relaxation (114 atoms): 1,561 s on 8 vCPUs (AMD EPYC).", "vdW-DF2 single point (114 atoms): 95 s on 16 vCPUs (AMD EPYC)."]}